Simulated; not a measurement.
{"series": "Added H atoms in amorphous Ga–Sn oxide (Ga:Sn = 1:1)", "what_changes": "the site", "about": "These values are gathered from the members' own records, and the series may have further members that aren't given here. A pair of members is compared in the methods that have both. The methods disagree on it if two put it in opposite orders, each by more than any stated margin, and it's otherwise too close to tell if one is within that margin. Signs are counted likewise. A percentage is null where the mean size is within the margin. Agreement between methods doesn't show that they're right.", "quantities": [{"quantity": "the level (+1/−1) from the conduction edge, in eV", "methods_and_checks": ["Plane-wave PAW DFT, in periodic amorphous cells of 52 to 72 metal atoms that a learned potential quenched and r²SCAN relaxed. r²SCAN found the structures, and the hybrids are single points there. DD-PBE0 has 1/ε∞ of exact exchange, and HISS is a double range-separated hybrid. \"HSE06, relaxed\" is no single point, but has each structure converged again in HSE06. At each charge DFT relaxed starting structures about the site, and for a full shell that stayed there a learned potential proposed more. The lowest form at the site was taken, which needn't be the lowest in the cell. Where hops were searched, it then settled, step by step, into any lower minimum that it reaches with its electrons kept, either over less than 0.2 eV or, if that minimum is no hop away, by a way no higher than its lowest hop. Values are for the settled form unless they say otherwise. H was searched throughout one sphere, of radius 3.5 Å about an O, so its forms lie at different places. At +1 it's a hydroxyl. At −1 it was searched as H⁻ on metal, and separately as a hydroxyl beside two electrons that metals trap within 4.2 Å of the H, and a level takes the lower of those in each method unless it says otherwise. That second search mostly began by drawing two metals together as the O between them made way, or by making room for a lone pair on any Sn, Sb or Ge. It had no learned potential, hops or settling, so how fast its form arises is unknown, and charge 0 wasn't started from it. A formation energy has the Fermi level at the conduction edge, counts O from ½O₂ and H from ½H₂ at rest, and has Kumagai and Oba's correction for a charge's images. A level (q/q′) is the Fermi level at which those charges tie. Levels are counted from the same method's conduction edge in the perfect cell, with its atoms at rest, so a negative one is in the gap and a positive one in the band. A site that has no such form, as one that traps nothing, has no value. A random sample of defects was repeated, across some tens of amorphous oxides of In or Sn with various other cations. From each method's conduction edge, 136 levels lay on average 0.53 eV higher in r²SCAN than in the RPA with G₀W₀'s edge, and 0.38 higher in HSE06 (20 and 14% of G₀W₀'s gap). DD-PBE0's and HISS's differed from the RPA's by 2 and 4% of it (root mean squares), though their gaps are 19 and 23% wider. None of those was a one-electron level, or that of a hydroxyl's own search. Shallow forms may ionise in a larger cell. Nothing that this method gives for defects in this film has been checked against measurements. Against six measured amorphous oxides with Sn or Mg, HSE06's gaps were on average 31% too narrow, and HISS's and DD-PBE0's 12 and 15% off (root mean squares). What follows is of the same method in oxides of In, Ga and Zn alone. We found no measured thermodynamic level or formation energy of this defect in an amorphous film, so those and their trends with composition are unchecked. r²SCAN and HSE06 make H a shallow donor in crystalline ZnO, In₂O₃ and β-Ga₂O₃, as H or muonium is observed to be, while DD-PBE0 and HISS put its (+1/−1) level 0.3 eV under β-Ga₂O₃'s conduction edge. In dense amorphous InGaZnO₄ each method makes the lowest H⁺ stabler than the lowest H⁻ up to the conduction edge, in all eight cells, and in HSE06 no neutral atom was stable at any of 58 sites, as measured carriers and muons imply. A hydroxyl beside two trapped electrons, which was searched after that check, is stabler than the cell's lowest H⁺ at the edge in one of them in DD-PBE0 and HISS, and in none in r²SCAN or HSE06. With no bar set, H⁻'s filled level there (at the 50 or so sites where it stood out from the valence band) was on average 27% shallower in HSE06 than a measured state that grows with H but may be OH's, and 3 to 6% deeper in HISS and DD-PBE0. Five of hydrogen's harmonic wavenumbers in crystalline ZnO and In₂O₃ were 5.3% from measured ones in r²SCAN (root mean square, with the stretches' anharmonicity taken out), which just misses our bar of 5%. HSE06's gap of amorphous InGaZnO₄ is 21% under measured ones, and DD-PBE0's and HISS's are 8 to 9% over."], "members": [{"member": "cell 1, site 69", "note": "Its trapped form is shallow in r²SCAN.", "r²SCAN": 0.46, "HSE06": 0.26, "DD-PBE0": -0.14, "HISS": -0.02, "HSE06, relaxed": 0.2}, {"member": "cell 1, site 95", "note": "Its trapped form is shallow in r²SCAN.", "r²SCAN": 0.64, "HSE06": 0.47, "DD-PBE0": 0.08, "HISS": 0.23, "HSE06, relaxed": 0.42}, {"member": "cell 2, site 148", "r²SCAN": 0.29, "HSE06": 0.1, "DD-PBE0": -0.31, "HISS": -0.21, "HSE06, relaxed": 0.06}, {"member": "cell 2, site 65", "r²SCAN": 0.54, "HSE06": 0.41, "DD-PBE0": 0.03, "HISS": 0.21, "HSE06, relaxed": 0.36}, {"member": "cell 3, site 57", "r²SCAN": 0.66, "HSE06": 0.47, "DD-PBE0": 0.05, "HISS": 0.13, "HSE06, relaxed": 0.41}, {"member": "cell 3, site 62", "note": "Its trapped form is shallow in r²SCAN.", "r²SCAN": 0.63, "HSE06": 0.37, "DD-PBE0": -0.04, "HISS": 0.02}, {"member": "cell 4, site 135", "note": "Its trapped form is shallow in r²SCAN.", "r²SCAN": 0.82, "HSE06": 0.64, "DD-PBE0": 0.24, "HISS": 0.29, "HSE06, relaxed": 0.53}, {"member": "cell 4, site 136", "note": "Its trapped form is shallow in r²SCAN.", "r²SCAN": 0.9, "HSE06": 0.65, "DD-PBE0": 0.24, "HISS": 0.31, "HSE06, relaxed": 0.56}, {"member": "cell 5, site 130", "r²SCAN": 0.67, "HSE06": 0.47, "DD-PBE0": 0.07, "HISS": 0.19, "HSE06, relaxed": 0.4}, {"member": "cell 5, site 131", "r²SCAN": 0.7, "HSE06": 0.49, "DD-PBE0": 0.09, "HISS": 0.18, "HSE06, relaxed": 0.41}, {"member": "cell 6, site 125", "note": "Its trapped form is shallow in r²SCAN.", "r²SCAN": 0.88, "HSE06": 0.65, "DD-PBE0": 0.25, "HISS": 0.36, "HSE06, relaxed": 0.6}, {"member": "cell 6, site 150", "r²SCAN": 0.5, "HSE06": 0.34, "DD-PBE0": -0.07, "HISS": -0.01, "HSE06, relaxed": 0.29}], "agreement": {"margin": 0.05, "all methods": {"on_each_member's_sign": {"agree": 6, "disagree": 3, "too_close_to_tell": 3}, "on_each_pair's_order": {"agree": 45, "disagree": 2, "too_close_to_tell": 19}}, "HSE06 against r²SCAN": {"on_each_member's_sign": {"agree": 12, "disagree": 0}, "on_each_pair's_order": {"agree": 50, "disagree": 0, "too_close_to_tell": 16}, "mean_difference": -0.198, "mean_absolute_difference_as_percent_of_the_mean_size": 30.8, "mean_absolute_difference_in_changes_between_members_as_percent_of_their_mean_size": 20.8}, "DD-PBE0 against r²SCAN": {"on_each_member's_sign": {"agree": 6, "disagree": 3, "too_close_to_tell": 3}, "on_each_pair's_order": {"agree": 47, "disagree": 1, "too_close_to_tell": 18}, "mean_difference": -0.6, "mean_absolute_difference_as_percent_of_the_mean_size": 93.6, "mean_absolute_difference_in_changes_between_members_as_percent_of_their_mean_size": 23.8}, "HISS against r²SCAN": {"on_each_member's_sign": {"agree": 8, "disagree": 1, "too_close_to_tell": 3}, "on_each_pair's_order": {"agree": 46, "disagree": 2, "too_close_to_tell": 18}, "mean_difference": -0.501, "mean_absolute_difference_as_percent_of_the_mean_size": 78.2, "mean_absolute_difference_in_changes_between_members_as_percent_of_their_mean_size": 39.3}, "HSE06, relaxed against r²SCAN": {"on_each_member's_sign": {"agree": 11, "disagree": 0}, "on_each_pair's_order": {"agree": 42, "disagree": 0, "too_close_to_tell": 13}, "mean_difference": -0.256, "mean_absolute_difference_as_percent_of_the_mean_size": 39.9, "mean_absolute_difference_in_changes_between_members_as_percent_of_their_mean_size": 24.0}}}, {"quantity": "the level (+1/−1) from the conduction edge once each charge has made the most downhill of its lowest few hops, if any, in eV", "methods_and_checks": ["Plane-wave PAW DFT, in periodic amorphous cells of 52 to 72 metal atoms that a learned potential quenched and r²SCAN relaxed. r²SCAN found the structures, and the hybrids are single points there. DD-PBE0 has 1/ε∞ of exact exchange, and HISS is a double range-separated hybrid. \"HSE06, relaxed\" is no single point, but has each structure converged again in HSE06. At each charge DFT relaxed starting structures about the site, and for a full shell that stayed there a learned potential proposed more. The lowest form at the site was taken, which needn't be the lowest in the cell. Where hops were searched, it then settled, step by step, into any lower minimum that it reaches with its electrons kept, either over less than 0.2 eV or, if that minimum is no hop away, by a way no higher than its lowest hop. Values are for the settled form unless they say otherwise. H was searched throughout one sphere, of radius 3.5 Å about an O, so its forms lie at different places. At +1 it's a hydroxyl. At −1 it was searched as H⁻ on metal, and separately as a hydroxyl beside two electrons that metals trap within 4.2 Å of the H, and a level takes the lower of those in each method unless it says otherwise. That second search mostly began by drawing two metals together as the O between them made way, or by making room for a lone pair on any Sn, Sb or Ge. It had no learned potential, hops or settling, so how fast its form arises is unknown, and charge 0 wasn't started from it. A formation energy has the Fermi level at the conduction edge, counts O from ½O₂ and H from ½H₂ at rest, and has Kumagai and Oba's correction for a charge's images. A level (q/q′) is the Fermi level at which those charges tie. Levels are counted from the same method's conduction edge in the perfect cell, with its atoms at rest, so a negative one is in the gap and a positive one in the band. A site that has no such form, as one that traps nothing, has no value. A random sample of defects was repeated, across some tens of amorphous oxides of In or Sn with various other cations. From each method's conduction edge, 136 levels lay on average 0.53 eV higher in r²SCAN than in the RPA with G₀W₀'s edge, and 0.38 higher in HSE06 (20 and 14% of G₀W₀'s gap). DD-PBE0's and HISS's differed from the RPA's by 2 and 4% of it (root mean squares), though their gaps are 19 and 23% wider. None of those was a one-electron level, or that of a hydroxyl's own search. Shallow forms may ionise in a larger cell. Nothing that this method gives for defects in this film has been checked against measurements. Against six measured amorphous oxides with Sn or Mg, HSE06's gaps were on average 31% too narrow, and HISS's and DD-PBE0's 12 and 15% off (root mean squares). What follows is of the same method in oxides of In, Ga and Zn alone. We found no measured thermodynamic level or formation energy of this defect in an amorphous film, so those and their trends with composition are unchecked. r²SCAN and HSE06 make H a shallow donor in crystalline ZnO, In₂O₃ and β-Ga₂O₃, as H or muonium is observed to be, while DD-PBE0 and HISS put its (+1/−1) level 0.3 eV under β-Ga₂O₃'s conduction edge. In dense amorphous InGaZnO₄ each method makes the lowest H⁺ stabler than the lowest H⁻ up to the conduction edge, in all eight cells, and in HSE06 no neutral atom was stable at any of 58 sites, as measured carriers and muons imply. A hydroxyl beside two trapped electrons, which was searched after that check, is stabler than the cell's lowest H⁺ at the edge in one of them in DD-PBE0 and HISS, and in none in r²SCAN or HSE06. With no bar set, H⁻'s filled level there (at the 50 or so sites where it stood out from the valence band) was on average 27% shallower in HSE06 than a measured state that grows with H but may be OH's, and 3 to 6% deeper in HISS and DD-PBE0. Five of hydrogen's harmonic wavenumbers in crystalline ZnO and In₂O₃ were 5.3% from measured ones in r²SCAN (root mean square, with the stretches' anharmonicity taken out), which just misses our bar of 5%. HSE06's gap of amorphous InGaZnO₄ is 21% under measured ones, and DD-PBE0's and HISS's are 8 to 9% over."], "members": [{"member": "cell 1, site 69", "note": "Its trapped form is shallow in r²SCAN.", "r²SCAN": 0.46, "HSE06": 0.26, "DD-PBE0": -0.14, "HISS": -0.02, "HSE06, relaxed": 0.2}, {"member": "cell 1, site 95", "note": "Its trapped form is shallow in r²SCAN.", "r²SCAN": 0.69, "HSE06": 0.52, "DD-PBE0": 0.13, "HISS": 0.28, "HSE06, relaxed": 0.46}, {"member": "cell 2, site 148", "r²SCAN": 0.29, "HSE06": 0.1, "DD-PBE0": -0.31, "HISS": -0.21, "HSE06, relaxed": 0.06}, {"member": "cell 2, site 65", "r²SCAN": 0.65, "HSE06": 0.51, "DD-PBE0": 0.13, "HISS": 0.3, "HSE06, relaxed": 0.46}, {"member": "cell 3, site 57", "r²SCAN": 0.64, "HSE06": 0.44, "DD-PBE0": 0.01, "HISS": 0.01, "HSE06, relaxed": 0.39}, {"member": "cell 3, site 62", "note": "Its trapped form is shallow in r²SCAN.", "r²SCAN": 0.63, "HSE06": 0.37, "DD-PBE0": -0.04, "HISS": 0.02}, {"member": "cell 4, site 135", "note": "Its trapped form is shallow in r²SCAN.", "r²SCAN": 0.53, "HSE06": 0.33, "DD-PBE0": -0.08, "HISS": 0.01, "HSE06, relaxed": 0.22}, {"member": "cell 4, site 136", "note": "Its trapped form is shallow in r²SCAN.", "r²SCAN": 0.9, "HSE06": 0.65, "DD-PBE0": 0.24, "HISS": 0.31, "HSE06, relaxed": 0.56}, {"member": "cell 5, site 130", "r²SCAN": 0.67, "HSE06": 0.47, "DD-PBE0": 0.07, "HISS": 0.19, "HSE06, relaxed": 0.4}, {"member": "cell 5, site 131", "r²SCAN": 0.7, "HSE06": 0.49, "DD-PBE0": 0.09, "HISS": 0.18, "HSE06, relaxed": 0.41}, {"member": "cell 6, site 125", "note": "Its trapped form is shallow in r²SCAN.", "r²SCAN": 0.92, "HSE06": 0.7, "DD-PBE0": 0.3, "HISS": 0.4, "HSE06, relaxed": 0.65}, {"member": "cell 6, site 150", "r²SCAN": 0.5, "HSE06": 0.34, "DD-PBE0": -0.07, "HISS": -0.01, "HSE06, relaxed": 0.29}], "agreement": {"margin": 0.05, "all methods": {"on_each_member's_sign": {"agree": 6, "disagree": 4, "too_close_to_tell": 2}, "on_each_pair's_order": {"agree": 41, "disagree": 0, "too_close_to_tell": 25}}, "HSE06 against r²SCAN": {"on_each_member's_sign": {"agree": 12, "disagree": 0}, "on_each_pair's_order": {"agree": 48, "disagree": 0, "too_close_to_tell": 18}, "mean_difference": -0.2, "mean_absolute_difference_as_percent_of_the_mean_size": 31.7, "mean_absolute_difference_in_changes_between_members_as_percent_of_their_mean_size": 19.5}, "DD-PBE0 against r²SCAN": {"on_each_member's_sign": {"agree": 6, "disagree": 4, "too_close_to_tell": 2}, "on_each_pair's_order": {"agree": 49, "disagree": 0, "too_close_to_tell": 17}, "mean_difference": -0.604, "mean_absolute_difference_as_percent_of_the_mean_size": 95.6, "mean_absolute_difference_in_changes_between_members_as_percent_of_their_mean_size": 23.5}, "HISS against r²SCAN": {"on_each_member's_sign": {"agree": 6, "disagree": 1, "too_close_to_tell": 5}, "on_each_pair's_order": {"agree": 42, "disagree": 0, "too_close_to_tell": 24}, "mean_difference": -0.51, "mean_absolute_difference_as_percent_of_the_mean_size": 80.7, "mean_absolute_difference_in_changes_between_members_as_percent_of_their_mean_size": 44.8}, "HSE06, relaxed against r²SCAN": {"on_each_member's_sign": {"agree": 11, "disagree": 0}, "on_each_pair's_order": {"agree": 41, "disagree": 0, "too_close_to_tell": 14}, "mean_difference": -0.259, "mean_absolute_difference_as_percent_of_the_mean_size": 41.0, "mean_absolute_difference_in_changes_between_members_as_percent_of_their_mean_size": 24.4}}}, {"quantity": "the formation energy at charge +1, in eV", "methods_and_checks": ["Plane-wave PAW DFT, in periodic amorphous cells of 52 to 72 metal atoms that a learned potential quenched and r²SCAN relaxed. r²SCAN found the structures, and the hybrids are single points there. DD-PBE0 has 1/ε∞ of exact exchange, and HISS is a double range-separated hybrid. \"HSE06, relaxed\" is no single point, but has each structure converged again in HSE06. At each charge DFT relaxed starting structures about the site, and for a full shell that stayed there a learned potential proposed more. The lowest form at the site was taken, which needn't be the lowest in the cell. Where hops were searched, it then settled, step by step, into any lower minimum that it reaches with its electrons kept, either over less than 0.2 eV or, if that minimum is no hop away, by a way no higher than its lowest hop. Values are for the settled form unless they say otherwise. H was searched throughout one sphere, of radius 3.5 Å about an O, so its forms lie at different places. At +1 it's a hydroxyl. At −1 it was searched as H⁻ on metal, and separately as a hydroxyl beside two electrons that metals trap within 4.2 Å of the H, and a level takes the lower of those in each method unless it says otherwise. That second search mostly began by drawing two metals together as the O between them made way, or by making room for a lone pair on any Sn, Sb or Ge. It had no learned potential, hops or settling, so how fast its form arises is unknown, and charge 0 wasn't started from it. A formation energy has the Fermi level at the conduction edge, counts O from ½O₂ and H from ½H₂ at rest, and has Kumagai and Oba's correction for a charge's images. A level (q/q′) is the Fermi level at which those charges tie. Levels are counted from the same method's conduction edge in the perfect cell, with its atoms at rest, so a negative one is in the gap and a positive one in the band. A site that has no such form, as one that traps nothing, has no value. A random sample of defects was repeated, across some tens of amorphous oxides of In or Sn with various other cations. From each method's conduction edge, 136 levels lay on average 0.53 eV higher in r²SCAN than in the RPA with G₀W₀'s edge, and 0.38 higher in HSE06 (20 and 14% of G₀W₀'s gap). DD-PBE0's and HISS's differed from the RPA's by 2 and 4% of it (root mean squares), though their gaps are 19 and 23% wider. None of those was a one-electron level, or that of a hydroxyl's own search. Shallow forms may ionise in a larger cell. Nothing that this method gives for defects in this film has been checked against measurements. Against six measured amorphous oxides with Sn or Mg, HSE06's gaps were on average 31% too narrow, and HISS's and DD-PBE0's 12 and 15% off (root mean squares). What follows is of the same method in oxides of In, Ga and Zn alone. We found no measured thermodynamic level or formation energy of this defect in an amorphous film, so those and their trends with composition are unchecked. r²SCAN and HSE06 make H a shallow donor in crystalline ZnO, In₂O₃ and β-Ga₂O₃, as H or muonium is observed to be, while DD-PBE0 and HISS put its (+1/−1) level 0.3 eV under β-Ga₂O₃'s conduction edge. In dense amorphous InGaZnO₄ each method makes the lowest H⁺ stabler than the lowest H⁻ up to the conduction edge, in all eight cells, and in HSE06 no neutral atom was stable at any of 58 sites, as measured carriers and muons imply. A hydroxyl beside two trapped electrons, which was searched after that check, is stabler than the cell's lowest H⁺ at the edge in one of them in DD-PBE0 and HISS, and in none in r²SCAN or HSE06. With no bar set, H⁻'s filled level there (at the 50 or so sites where it stood out from the valence band) was on average 27% shallower in HSE06 than a measured state that grows with H but may be OH's, and 3 to 6% deeper in HISS and DD-PBE0. Five of hydrogen's harmonic wavenumbers in crystalline ZnO and In₂O₃ were 5.3% from measured ones in r²SCAN (root mean square, with the stretches' anharmonicity taken out), which just misses our bar of 5%. HSE06's gap of amorphous InGaZnO₄ is 21% under measured ones, and DD-PBE0's and HISS's are 8 to 9% over."], "members": [{"member": "cell 1, site 69", "note": "Its own metals are GaSn2.", "r²SCAN": -0.83, "HSE06": -0.68, "DD-PBE0": -0.27, "HISS": -0.37, "HSE06, relaxed": -0.62}, {"member": "cell 1, site 95", "note": "Its own metals are Sn3.", "r²SCAN": -0.89, "HSE06": -0.78, "DD-PBE0": -0.39, "HISS": -0.5, "HSE06, relaxed": -0.74}, {"member": "cell 2, site 148", "note": "Its own metals are GaSn.", "r²SCAN": -1.33, "HSE06": -1.16, "DD-PBE0": -0.74, "HISS": -0.81, "HSE06, relaxed": -1.12}, {"member": "cell 2, site 65", "note": "Its own metals are GaSn.", "r²SCAN": -0.98, "HSE06": -0.83, "DD-PBE0": -0.43, "HISS": -0.55, "HSE06, relaxed": -0.78}, {"member": "cell 3, site 57", "note": "Its own metals are GaSn.", "r²SCAN": -1.18, "HSE06": -1.03, "DD-PBE0": -0.62, "HISS": -0.69, "HSE06, relaxed": -0.97}, {"member": "cell 3, site 62", "note": "Its own metals are Sn2.", "r²SCAN": -0.58, "HSE06": -0.46, "DD-PBE0": -0.06, "HISS": -0.17}, {"member": "cell 4, site 135", "note": "Its own metals are Ga2Sn.", "r²SCAN": -0.74, "HSE06": -0.62, "DD-PBE0": -0.23, "HISS": -0.34, "HSE06, relaxed": -0.48}, {"member": "cell 4, site 136", "note": "Its own metals are GaSn.", "r²SCAN": -1.28, "HSE06": -1.24, "DD-PBE0": -0.86, "HISS": -1.08, "HSE06, relaxed": -1.11}, {"member": "cell 5, site 130", "note": "Its own metals are GaSn.", "r²SCAN": -1.05, "HSE06": -0.9, "DD-PBE0": -0.5, "HISS": -0.59, "HSE06, relaxed": -0.83}, {"member": "cell 5, site 131", "note": "Its own metals are Ga2.", "r²SCAN": -0.9, "HSE06": -0.74, "DD-PBE0": -0.34, "HISS": -0.45, "HSE06, relaxed": -0.67}, {"member": "cell 6, site 125", "note": "Its own metals are Ga2Sn.", "r²SCAN": -1.05, "HSE06": -0.9, "DD-PBE0": -0.49, "HISS": -0.57, "HSE06, relaxed": -0.85}, {"member": "cell 6, site 150", "note": "Its own metals are GaSn2.", "r²SCAN": -1.15, "HSE06": -1.0, "DD-PBE0": -0.59, "HISS": -0.66, "HSE06, relaxed": -0.94}], "agreement": {"margin": 0.05, "all methods": {"on_each_member's_sign": {"agree": 12, "disagree": 0}, "on_each_pair's_order": {"agree": 57, "disagree": 0, "too_close_to_tell": 9}}, "HSE06 against r²SCAN": {"on_each_member's_sign": {"agree": 12, "disagree": 0}, "on_each_pair's_order": {"agree": 61, "disagree": 0, "too_close_to_tell": 5}, "mean_difference": 0.135, "mean_absolute_difference_as_percent_of_the_mean_size": 13.5, "mean_absolute_difference_in_changes_between_members_as_percent_of_their_mean_size": 12.9}, "DD-PBE0 against r²SCAN": {"on_each_member's_sign": {"agree": 12, "disagree": 0}, "on_each_pair's_order": {"agree": 60, "disagree": 0, "too_close_to_tell": 6}, "mean_difference": 0.537, "mean_absolute_difference_as_percent_of_the_mean_size": 53.8, "mean_absolute_difference_in_changes_between_members_as_percent_of_their_mean_size": 17.3}, "HISS against r²SCAN": {"on_each_member's_sign": {"agree": 12, "disagree": 0}, "on_each_pair's_order": {"agree": 58, "disagree": 0, "too_close_to_tell": 8}, "mean_difference": 0.432, "mean_absolute_difference_as_percent_of_the_mean_size": 43.3, "mean_absolute_difference_in_changes_between_members_as_percent_of_their_mean_size": 31.6}, "HSE06, relaxed against r²SCAN": {"on_each_member's_sign": {"agree": 11, "disagree": 0}, "on_each_pair's_order": {"agree": 48, "disagree": 0, "too_close_to_tell": 7}, "mean_difference": 0.206, "mean_absolute_difference_as_percent_of_the_mean_size": 19.9, "mean_absolute_difference_in_changes_between_members_as_percent_of_their_mean_size": 14.1}}}, {"quantity": "the formation energy at charge −1, in eV", "methods_and_checks": ["Plane-wave PAW DFT, in periodic amorphous cells of 52 to 72 metal atoms that a learned potential quenched and r²SCAN relaxed. r²SCAN found the structures, and the hybrids are single points there. DD-PBE0 has 1/ε∞ of exact exchange, and HISS is a double range-separated hybrid. \"HSE06, relaxed\" is no single point, but has each structure converged again in HSE06. At each charge DFT relaxed starting structures about the site, and for a full shell that stayed there a learned potential proposed more. The lowest form at the site was taken, which needn't be the lowest in the cell. Where hops were searched, it then settled, step by step, into any lower minimum that it reaches with its electrons kept, either over less than 0.2 eV or, if that minimum is no hop away, by a way no higher than its lowest hop. Values are for the settled form unless they say otherwise. H was searched throughout one sphere, of radius 3.5 Å about an O, so its forms lie at different places. At +1 it's a hydroxyl. At −1 it was searched as H⁻ on metal, and separately as a hydroxyl beside two electrons that metals trap within 4.2 Å of the H, and a level takes the lower of those in each method unless it says otherwise. That second search mostly began by drawing two metals together as the O between them made way, or by making room for a lone pair on any Sn, Sb or Ge. It had no learned potential, hops or settling, so how fast its form arises is unknown, and charge 0 wasn't started from it. A formation energy has the Fermi level at the conduction edge, counts O from ½O₂ and H from ½H₂ at rest, and has Kumagai and Oba's correction for a charge's images. A level (q/q′) is the Fermi level at which those charges tie. Levels are counted from the same method's conduction edge in the perfect cell, with its atoms at rest, so a negative one is in the gap and a positive one in the band. A site that has no such form, as one that traps nothing, has no value. A random sample of defects was repeated, across some tens of amorphous oxides of In or Sn with various other cations. From each method's conduction edge, 136 levels lay on average 0.53 eV higher in r²SCAN than in the RPA with G₀W₀'s edge, and 0.38 higher in HSE06 (20 and 14% of G₀W₀'s gap). DD-PBE0's and HISS's differed from the RPA's by 2 and 4% of it (root mean squares), though their gaps are 19 and 23% wider. None of those was a one-electron level, or that of a hydroxyl's own search. Shallow forms may ionise in a larger cell. Nothing that this method gives for defects in this film has been checked against measurements. Against six measured amorphous oxides with Sn or Mg, HSE06's gaps were on average 31% too narrow, and HISS's and DD-PBE0's 12 and 15% off (root mean squares). What follows is of the same method in oxides of In, Ga and Zn alone. We found no measured thermodynamic level or formation energy of this defect in an amorphous film, so those and their trends with composition are unchecked. r²SCAN and HSE06 make H a shallow donor in crystalline ZnO, In₂O₃ and β-Ga₂O₃, as H or muonium is observed to be, while DD-PBE0 and HISS put its (+1/−1) level 0.3 eV under β-Ga₂O₃'s conduction edge. In dense amorphous InGaZnO₄ each method makes the lowest H⁺ stabler than the lowest H⁻ up to the conduction edge, in all eight cells, and in HSE06 no neutral atom was stable at any of 58 sites, as measured carriers and muons imply. A hydroxyl beside two trapped electrons, which was searched after that check, is stabler than the cell's lowest H⁺ at the edge in one of them in DD-PBE0 and HISS, and in none in r²SCAN or HSE06. With no bar set, H⁻'s filled level there (at the 50 or so sites where it stood out from the valence band) was on average 27% shallower in HSE06 than a measured state that grows with H but may be OH's, and 3 to 6% deeper in HISS and DD-PBE0. Five of hydrogen's harmonic wavenumbers in crystalline ZnO and In₂O₃ were 5.3% from measured ones in r²SCAN (root mean square, with the stretches' anharmonicity taken out), which just misses our bar of 5%. HSE06's gap of amorphous InGaZnO₄ is 21% under measured ones, and DD-PBE0's and HISS's are 8 to 9% over."], "members": [{"member": "cell 1, site 69", "note": "Its trapped form is shallow in r²SCAN.", "r²SCAN": 0.09, "HSE06": -0.16, "DD-PBE0": -0.55, "HISS": -0.41, "HSE06, relaxed": -0.23}, {"member": "cell 1, site 95", "note": "Its trapped form is shallow in r²SCAN.", "r²SCAN": 0.39, "HSE06": 0.16, "DD-PBE0": -0.23, "HISS": -0.03, "HSE06, relaxed": 0.1}, {"member": "cell 2, site 148", "r²SCAN": -0.75, "HSE06": -0.96, "DD-PBE0": -1.37, "HISS": -1.23, "HSE06, relaxed": -1.0}, {"member": "cell 2, site 65", "r²SCAN": 0.1, "HSE06": -0.02, "DD-PBE0": -0.38, "HISS": -0.13, "HSE06, relaxed": -0.06}, {"member": "cell 3, site 57", "r²SCAN": 0.13, "HSE06": -0.09, "DD-PBE0": -0.51, "HISS": -0.44, "HSE06, relaxed": -0.15}, {"member": "cell 3, site 62", "note": "Its trapped form is shallow in r²SCAN.", "r²SCAN": 0.68, "HSE06": 0.28, "DD-PBE0": -0.15, "HISS": -0.12, "HSE06, relaxed": 0.23}, {"member": "cell 4, site 135", "note": "Its trapped form is shallow in r²SCAN.", "r²SCAN": 0.89, "HSE06": 0.66, "DD-PBE0": 0.26, "HISS": 0.24, "HSE06, relaxed": 0.58}, {"member": "cell 4, site 136", "note": "Its trapped form is shallow in r²SCAN.", "r²SCAN": 0.51, "HSE06": 0.07, "DD-PBE0": -0.38, "HISS": -0.46, "HSE06, relaxed": 0.01}, {"member": "cell 5, site 130", "r²SCAN": 0.28, "HSE06": 0.04, "DD-PBE0": -0.35, "HISS": -0.21, "HSE06, relaxed": -0.02}, {"member": "cell 5, site 131", "r²SCAN": 0.5, "HSE06": 0.23, "DD-PBE0": -0.17, "HISS": -0.09, "HSE06, relaxed": 0.15}, {"member": "cell 6, site 125", "note": "Its trapped form is shallow in r²SCAN.", "r²SCAN": 0.71, "HSE06": 0.41, "DD-PBE0": 0.01, "HISS": 0.16, "HSE06, relaxed": 0.35}, {"member": "cell 6, site 150", "r²SCAN": -0.15, "HSE06": -0.32, "DD-PBE0": -0.73, "HISS": -0.68, "HSE06, relaxed": -0.36}], "agreement": {"margin": 0.05, "all methods": {"on_each_member's_sign": {"agree": 3, "disagree": 8, "too_close_to_tell": 1}, "on_each_pair's_order": {"agree": 50, "disagree": 6, "too_close_to_tell": 10}}, "HSE06 against r²SCAN": {"on_each_member's_sign": {"agree": 8, "disagree": 2, "too_close_to_tell": 2}, "on_each_pair's_order": {"agree": 58, "disagree": 1, "too_close_to_tell": 7}, "mean_difference": -0.257, "mean_absolute_difference_as_percent_of_the_mean_size": 59.5, "mean_absolute_difference_in_changes_between_members_as_percent_of_their_mean_size": 19.7}, "DD-PBE0 against r²SCAN": {"on_each_member's_sign": {"agree": 3, "disagree": 8, "too_close_to_tell": 1}, "on_each_pair's_order": {"agree": 56, "disagree": 1, "too_close_to_tell": 9}, "mean_difference": -0.661, "mean_absolute_difference_as_percent_of_the_mean_size": 153.1, "mean_absolute_difference_in_changes_between_members_as_percent_of_their_mean_size": 22.9}, "HISS against r²SCAN": {"on_each_member's_sign": {"agree": 4, "disagree": 7, "too_close_to_tell": 1}, "on_each_pair's_order": {"agree": 50, "disagree": 6, "too_close_to_tell": 10}, "mean_difference": -0.565, "mean_absolute_difference_as_percent_of_the_mean_size": 130.9, "mean_absolute_difference_in_changes_between_members_as_percent_of_their_mean_size": 40.6}, "HSE06, relaxed against r²SCAN": {"on_each_member's_sign": {"agree": 7, "disagree": 3, "too_close_to_tell": 2}, "on_each_pair's_order": {"agree": 57, "disagree": 1, "too_close_to_tell": 8}, "mean_difference": -0.315, "mean_absolute_difference_as_percent_of_the_mean_size": 73.0, "mean_absolute_difference_in_changes_between_members_as_percent_of_their_mean_size": 21.5}}}, {"quantity": "the level (+1/−1) from the conduction edge with H⁻ alone at −1, in eV", "methods_and_checks": ["Plane-wave PAW DFT, in periodic amorphous cells of 52 to 72 metal atoms that a learned potential quenched and r²SCAN relaxed. r²SCAN found the structures, and the hybrids are single points there. DD-PBE0 has 1/ε∞ of exact exchange, and HISS is a double range-separated hybrid. \"HSE06, relaxed\" is no single point, but has each structure converged again in HSE06. At each charge DFT relaxed starting structures about the site, and for a full shell that stayed there a learned potential proposed more. The lowest form at the site was taken, which needn't be the lowest in the cell. Where hops were searched, it then settled, step by step, into any lower minimum that it reaches with its electrons kept, either over less than 0.2 eV or, if that minimum is no hop away, by a way no higher than its lowest hop. Values are for the settled form unless they say otherwise. H was searched throughout one sphere, of radius 3.5 Å about an O, so its forms lie at different places. At +1 it's a hydroxyl. At −1 it was searched as H⁻ on metal, and separately as a hydroxyl beside two electrons that metals trap within 4.2 Å of the H, and a level takes the lower of those in each method unless it says otherwise. That second search mostly began by drawing two metals together as the O between them made way, or by making room for a lone pair on any Sn, Sb or Ge. It had no learned potential, hops or settling, so how fast its form arises is unknown, and charge 0 wasn't started from it. A formation energy has the Fermi level at the conduction edge, counts O from ½O₂ and H from ½H₂ at rest, and has Kumagai and Oba's correction for a charge's images. A level (q/q′) is the Fermi level at which those charges tie. Levels are counted from the same method's conduction edge in the perfect cell, with its atoms at rest, so a negative one is in the gap and a positive one in the band. A site that has no such form, as one that traps nothing, has no value. A random sample of defects was repeated, across some tens of amorphous oxides of In or Sn with various other cations. From each method's conduction edge, 136 levels lay on average 0.53 eV higher in r²SCAN than in the RPA with G₀W₀'s edge, and 0.38 higher in HSE06 (20 and 14% of G₀W₀'s gap). DD-PBE0's and HISS's differed from the RPA's by 2 and 4% of it (root mean squares), though their gaps are 19 and 23% wider. None of those was a one-electron level, or that of a hydroxyl's own search. Shallow forms may ionise in a larger cell. Nothing that this method gives for defects in this film has been checked against measurements. Against six measured amorphous oxides with Sn or Mg, HSE06's gaps were on average 31% too narrow, and HISS's and DD-PBE0's 12 and 15% off (root mean squares). What follows is of the same method in oxides of In, Ga and Zn alone. We found no measured thermodynamic level or formation energy of this defect in an amorphous film, so those and their trends with composition are unchecked. r²SCAN and HSE06 make H a shallow donor in crystalline ZnO, In₂O₃ and β-Ga₂O₃, as H or muonium is observed to be, while DD-PBE0 and HISS put its (+1/−1) level 0.3 eV under β-Ga₂O₃'s conduction edge. In dense amorphous InGaZnO₄ each method makes the lowest H⁺ stabler than the lowest H⁻ up to the conduction edge, in all eight cells, and in HSE06 no neutral atom was stable at any of 58 sites, as measured carriers and muons imply. A hydroxyl beside two trapped electrons, which was searched after that check, is stabler than the cell's lowest H⁺ at the edge in one of them in DD-PBE0 and HISS, and in none in r²SCAN or HSE06. With no bar set, H⁻'s filled level there (at the 50 or so sites where it stood out from the valence band) was on average 27% shallower in HSE06 than a measured state that grows with H but may be OH's, and 3 to 6% deeper in HISS and DD-PBE0. Five of hydrogen's harmonic wavenumbers in crystalline ZnO and In₂O₃ were 5.3% from measured ones in r²SCAN (root mean square, with the stretches' anharmonicity taken out), which just misses our bar of 5%. HSE06's gap of amorphous InGaZnO₄ is 21% under measured ones, and DD-PBE0's and HISS's are 8 to 9% over."], "members": [{"member": "cell 1, site 69", "r²SCAN": 1.11, "HSE06": 0.92, "DD-PBE0": 0.49, "HISS": 0.51, "HSE06, relaxed": 0.86}, {"member": "cell 1, site 95", "r²SCAN": 1.38, "HSE06": 1.23, "DD-PBE0": 0.81, "HISS": 0.85, "HSE06, relaxed": 1.19}, {"member": "cell 2, site 148", "r²SCAN": 1.05, "HSE06": 0.89, "DD-PBE0": 0.47, "HISS": 0.54, "HSE06, relaxed": 0.85}, {"member": "cell 2, site 65", "r²SCAN": 1.29, "HSE06": 1.15, "DD-PBE0": 0.73, "HISS": 0.78, "HSE06, relaxed": 1.1}, {"member": "cell 3, site 57", "r²SCAN": 1.32, "HSE06": 1.18, "DD-PBE0": 0.75, "HISS": 0.74, "HSE06, relaxed": 1.13}, {"member": "cell 3, site 62", "r²SCAN": 0.98, "HSE06": 0.82, "DD-PBE0": 0.4, "HISS": 0.44}, {"member": "cell 4, site 135", "r²SCAN": 0.82, "HSE06": 0.66, "DD-PBE0": 0.24, "HISS": 0.29, "HSE06, relaxed": 0.57}, {"member": "cell 4, site 136", "r²SCAN": 1.54, "HSE06": 1.47, "DD-PBE0": 1.08, "HISS": 1.21, "HSE06, relaxed": 1.39}, {"member": "cell 5, site 130", "r²SCAN": 1.38, "HSE06": 1.14, "DD-PBE0": 0.7, "HISS": 0.7, "HSE06, relaxed": 1.07}, {"member": "cell 5, site 131", "r²SCAN": 1.01, "HSE06": 0.9, "DD-PBE0": 0.49, "HISS": 0.56, "HSE06, relaxed": 0.83}, {"member": "cell 6, site 125", "r²SCAN": 1.31, "HSE06": 1.13, "DD-PBE0": 0.7, "HISS": 0.7, "HSE06, relaxed": 1.07}, {"member": "cell 6, site 150", "r²SCAN": 1.08, "HSE06": 0.92, "DD-PBE0": 0.49, "HISS": 0.46, "HSE06, relaxed": 0.86}], "agreement": {"margin": 0.05, "all methods": {"on_each_member's_sign": {"agree": 12, "disagree": 0}, "on_each_pair's_order": {"agree": 50, "disagree": 3, "too_close_to_tell": 13}}, "HSE06 against r²SCAN": {"on_each_member's_sign": {"agree": 12, "disagree": 0}, "on_each_pair's_order": {"agree": 51, "disagree": 0, "too_close_to_tell": 15}, "mean_difference": -0.155, "mean_absolute_difference_as_percent_of_the_mean_size": 13.0, "mean_absolute_difference_in_changes_between_members_as_percent_of_their_mean_size": 18.4}, "DD-PBE0 against r²SCAN": {"on_each_member's_sign": {"agree": 12, "disagree": 0}, "on_each_pair's_order": {"agree": 52, "disagree": 0, "too_close_to_tell": 14}, "mean_difference": -0.577, "mean_absolute_difference_as_percent_of_the_mean_size": 48.5, "mean_absolute_difference_in_changes_between_members_as_percent_of_their_mean_size": 23.3}, "HISS against r²SCAN": {"on_each_member's_sign": {"agree": 12, "disagree": 0}, "on_each_pair's_order": {"agree": 51, "disagree": 2, "too_close_to_tell": 13}, "mean_difference": -0.541, "mean_absolute_difference_as_percent_of_the_mean_size": 45.5, "mean_absolute_difference_in_changes_between_members_as_percent_of_their_mean_size": 41.0}, "HSE06, relaxed against r²SCAN": {"on_each_member's_sign": {"agree": 11, "disagree": 0}, "on_each_pair's_order": {"agree": 42, "disagree": 1, "too_close_to_tell": 12}, "mean_difference": -0.215, "mean_absolute_difference_as_percent_of_the_mean_size": 17.8, "mean_absolute_difference_in_changes_between_members_as_percent_of_their_mean_size": 20.6}}}, {"quantity": "the formation energy at charge −1 with H⁻ alone, in eV", "methods_and_checks": ["Plane-wave PAW DFT, in periodic amorphous cells of 52 to 72 metal atoms that a learned potential quenched and r²SCAN relaxed. r²SCAN found the structures, and the hybrids are single points there. DD-PBE0 has 1/ε∞ of exact exchange, and HISS is a double range-separated hybrid. \"HSE06, relaxed\" is no single point, but has each structure converged again in HSE06. At each charge DFT relaxed starting structures about the site, and for a full shell that stayed there a learned potential proposed more. The lowest form at the site was taken, which needn't be the lowest in the cell. Where hops were searched, it then settled, step by step, into any lower minimum that it reaches with its electrons kept, either over less than 0.2 eV or, if that minimum is no hop away, by a way no higher than its lowest hop. Values are for the settled form unless they say otherwise. H was searched throughout one sphere, of radius 3.5 Å about an O, so its forms lie at different places. At +1 it's a hydroxyl. At −1 it was searched as H⁻ on metal, and separately as a hydroxyl beside two electrons that metals trap within 4.2 Å of the H, and a level takes the lower of those in each method unless it says otherwise. That second search mostly began by drawing two metals together as the O between them made way, or by making room for a lone pair on any Sn, Sb or Ge. It had no learned potential, hops or settling, so how fast its form arises is unknown, and charge 0 wasn't started from it. A formation energy has the Fermi level at the conduction edge, counts O from ½O₂ and H from ½H₂ at rest, and has Kumagai and Oba's correction for a charge's images. A level (q/q′) is the Fermi level at which those charges tie. Levels are counted from the same method's conduction edge in the perfect cell, with its atoms at rest, so a negative one is in the gap and a positive one in the band. A site that has no such form, as one that traps nothing, has no value. A random sample of defects was repeated, across some tens of amorphous oxides of In or Sn with various other cations. From each method's conduction edge, 136 levels lay on average 0.53 eV higher in r²SCAN than in the RPA with G₀W₀'s edge, and 0.38 higher in HSE06 (20 and 14% of G₀W₀'s gap). DD-PBE0's and HISS's differed from the RPA's by 2 and 4% of it (root mean squares), though their gaps are 19 and 23% wider. None of those was a one-electron level, or that of a hydroxyl's own search. Shallow forms may ionise in a larger cell. Nothing that this method gives for defects in this film has been checked against measurements. Against six measured amorphous oxides with Sn or Mg, HSE06's gaps were on average 31% too narrow, and HISS's and DD-PBE0's 12 and 15% off (root mean squares). What follows is of the same method in oxides of In, Ga and Zn alone. We found no measured thermodynamic level or formation energy of this defect in an amorphous film, so those and their trends with composition are unchecked. r²SCAN and HSE06 make H a shallow donor in crystalline ZnO, In₂O₃ and β-Ga₂O₃, as H or muonium is observed to be, while DD-PBE0 and HISS put its (+1/−1) level 0.3 eV under β-Ga₂O₃'s conduction edge. In dense amorphous InGaZnO₄ each method makes the lowest H⁺ stabler than the lowest H⁻ up to the conduction edge, in all eight cells, and in HSE06 no neutral atom was stable at any of 58 sites, as measured carriers and muons imply. A hydroxyl beside two trapped electrons, which was searched after that check, is stabler than the cell's lowest H⁺ at the edge in one of them in DD-PBE0 and HISS, and in none in r²SCAN or HSE06. With no bar set, H⁻'s filled level there (at the 50 or so sites where it stood out from the valence band) was on average 27% shallower in HSE06 than a measured state that grows with H but may be OH's, and 3 to 6% deeper in HISS and DD-PBE0. Five of hydrogen's harmonic wavenumbers in crystalline ZnO and In₂O₃ were 5.3% from measured ones in r²SCAN (root mean square, with the stretches' anharmonicity taken out), which just misses our bar of 5%. HSE06's gap of amorphous InGaZnO₄ is 21% under measured ones, and DD-PBE0's and HISS's are 8 to 9% over."], "members": [{"member": "cell 1, site 69", "note": "Its own metals are Sn.", "r²SCAN": 1.39, "HSE06": 1.16, "DD-PBE0": 0.71, "HISS": 0.65, "HSE06, relaxed": 1.1}, {"member": "cell 1, site 95", "note": "Its own metals are Sn.", "r²SCAN": 1.86, "HSE06": 1.69, "DD-PBE0": 1.24, "HISS": 1.2, "HSE06, relaxed": 1.64}, {"member": "cell 2, site 148", "note": "Its own metals are Sn2.", "r²SCAN": 0.77, "HSE06": 0.63, "DD-PBE0": 0.2, "HISS": 0.26, "HSE06, relaxed": 0.58}, {"member": "cell 2, site 65", "note": "Its own metals are Ga.", "r²SCAN": 1.61, "HSE06": 1.47, "DD-PBE0": 1.02, "HISS": 1.01, "HSE06, relaxed": 1.42}, {"member": "cell 3, site 57", "note": "Its own metals are GaSn.", "r²SCAN": 1.45, "HSE06": 1.34, "DD-PBE0": 0.88, "HISS": 0.8, "HSE06, relaxed": 1.29}, {"member": "cell 3, site 62", "note": "Its own metals are Sn.", "r²SCAN": 1.38, "HSE06": 1.18, "DD-PBE0": 0.73, "HISS": 0.72, "HSE06, relaxed": 1.12}, {"member": "cell 4, site 135", "note": "Its own metals are Sn.", "r²SCAN": 0.91, "HSE06": 0.7, "DD-PBE0": 0.26, "HISS": 0.24, "HSE06, relaxed": 0.67}, {"member": "cell 4, site 136", "note": "Its own metals are Ga2.", "r²SCAN": 1.8, "HSE06": 1.7, "DD-PBE0": 1.29, "HISS": 1.35, "HSE06, relaxed": 1.67}, {"member": "cell 5, site 130", "note": "Its own metals are Sn.", "r²SCAN": 1.7, "HSE06": 1.38, "DD-PBE0": 0.91, "HISS": 0.81, "HSE06, relaxed": 1.31}, {"member": "cell 5, site 131", "note": "Its own metals are Ga.", "r²SCAN": 1.13, "HSE06": 1.06, "DD-PBE0": 0.64, "HISS": 0.67, "HSE06, relaxed": 1.0}, {"member": "cell 6, site 125", "note": "Its own metals are GaSn.", "r²SCAN": 1.56, "HSE06": 1.35, "DD-PBE0": 0.9, "HISS": 0.83, "HSE06, relaxed": 1.3}, {"member": "cell 6, site 150", "note": "Its own metals are Ga2.", "r²SCAN": 1.01, "HSE06": 0.84, "DD-PBE0": 0.38, "HISS": 0.25, "HSE06, relaxed": 0.78}], "agreement": {"margin": 0.05, "all methods": {"on_each_member's_sign": {"agree": 12, "disagree": 0}, "on_each_pair's_order": {"agree": 54, "disagree": 2, "too_close_to_tell": 10}}, "HSE06 against r²SCAN": {"on_each_member's_sign": {"agree": 12, "disagree": 0}, "on_each_pair's_order": {"agree": 59, "disagree": 1, "too_close_to_tell": 6}, "mean_difference": -0.173, "mean_absolute_difference_as_percent_of_the_mean_size": 12.5, "mean_absolute_difference_in_changes_between_members_as_percent_of_their_mean_size": 18.5}, "DD-PBE0 against r²SCAN": {"on_each_member's_sign": {"agree": 12, "disagree": 0}, "on_each_pair's_order": {"agree": 59, "disagree": 1, "too_close_to_tell": 6}, "mean_difference": -0.618, "mean_absolute_difference_as_percent_of_the_mean_size": 44.7, "mean_absolute_difference_in_changes_between_members_as_percent_of_their_mean_size": 21.7}, "HISS against r²SCAN": {"on_each_member's_sign": {"agree": 12, "disagree": 0}, "on_each_pair's_order": {"agree": 54, "disagree": 2, "too_close_to_tell": 10}, "mean_difference": -0.648, "mean_absolute_difference_as_percent_of_the_mean_size": 47.0, "mean_absolute_difference_in_changes_between_members_as_percent_of_their_mean_size": 35.4}, "HSE06, relaxed against r²SCAN": {"on_each_member's_sign": {"agree": 12, "disagree": 0}, "on_each_pair's_order": {"agree": 59, "disagree": 1, "too_close_to_tell": 6}, "mean_difference": -0.224, "mean_absolute_difference_as_percent_of_the_mean_size": 16.2, "mean_absolute_difference_in_changes_between_members_as_percent_of_their_mean_size": 19.8}}}, {"quantity": "the energy at charge −1 of the hydroxyl beside trapped electrons, over H⁻'s, in eV", "methods_and_checks": ["Plane-wave PAW DFT, in periodic amorphous cells of 52 to 72 metal atoms that a learned potential quenched and r²SCAN relaxed. r²SCAN found the structures, and the hybrids are single points there. DD-PBE0 has 1/ε∞ of exact exchange, and HISS is a double range-separated hybrid. \"HSE06, relaxed\" is no single point, but has each structure converged again in HSE06. At each charge DFT relaxed starting structures about the site, and for a full shell that stayed there a learned potential proposed more. The lowest form at the site was taken, which needn't be the lowest in the cell. Where hops were searched, it then settled, step by step, into any lower minimum that it reaches with its electrons kept, either over less than 0.2 eV or, if that minimum is no hop away, by a way no higher than its lowest hop. Values are for the settled form unless they say otherwise. H was searched throughout one sphere, of radius 3.5 Å about an O, so its forms lie at different places. At +1 it's a hydroxyl. At −1 it was searched as H⁻ on metal, and separately as a hydroxyl beside two electrons that metals trap within 4.2 Å of the H, and a level takes the lower of those in each method unless it says otherwise. That second search mostly began by drawing two metals together as the O between them made way, or by making room for a lone pair on any Sn, Sb or Ge. It had no learned potential, hops or settling, so how fast its form arises is unknown, and charge 0 wasn't started from it. A formation energy has the Fermi level at the conduction edge, counts O from ½O₂ and H from ½H₂ at rest, and has Kumagai and Oba's correction for a charge's images. A level (q/q′) is the Fermi level at which those charges tie. Levels are counted from the same method's conduction edge in the perfect cell, with its atoms at rest, so a negative one is in the gap and a positive one in the band. A site that has no such form, as one that traps nothing, has no value. A random sample of defects was repeated, across some tens of amorphous oxides of In or Sn with various other cations. From each method's conduction edge, 136 levels lay on average 0.53 eV higher in r²SCAN than in the RPA with G₀W₀'s edge, and 0.38 higher in HSE06 (20 and 14% of G₀W₀'s gap). DD-PBE0's and HISS's differed from the RPA's by 2 and 4% of it (root mean squares), though their gaps are 19 and 23% wider. None of those was a one-electron level, or that of a hydroxyl's own search. Shallow forms may ionise in a larger cell. Nothing that this method gives for defects in this film has been checked against measurements. Against six measured amorphous oxides with Sn or Mg, HSE06's gaps were on average 31% too narrow, and HISS's and DD-PBE0's 12 and 15% off (root mean squares). What follows is of the same method in oxides of In, Ga and Zn alone. We found no measured thermodynamic level or formation energy of this defect in an amorphous film, so those and their trends with composition are unchecked. r²SCAN and HSE06 make H a shallow donor in crystalline ZnO, In₂O₃ and β-Ga₂O₃, as H or muonium is observed to be, while DD-PBE0 and HISS put its (+1/−1) level 0.3 eV under β-Ga₂O₃'s conduction edge. In dense amorphous InGaZnO₄ each method makes the lowest H⁺ stabler than the lowest H⁻ up to the conduction edge, in all eight cells, and in HSE06 no neutral atom was stable at any of 58 sites, as measured carriers and muons imply. A hydroxyl beside two trapped electrons, which was searched after that check, is stabler than the cell's lowest H⁺ at the edge in one of them in DD-PBE0 and HISS, and in none in r²SCAN or HSE06. With no bar set, H⁻'s filled level there (at the 50 or so sites where it stood out from the valence band) was on average 27% shallower in HSE06 than a measured state that grows with H but may be OH's, and 3 to 6% deeper in HISS and DD-PBE0. Five of hydrogen's harmonic wavenumbers in crystalline ZnO and In₂O₃ were 5.3% from measured ones in r²SCAN (root mean square, with the stretches' anharmonicity taken out), which just misses our bar of 5%. HSE06's gap of amorphous InGaZnO₄ is 21% under measured ones, and DD-PBE0's and HISS's are 8 to 9% over."], "members": [{"member": "cell 1, site 69", "note": "Its trapped form is shallow in r²SCAN.", "r²SCAN": -1.3, "HSE06": -1.32, "DD-PBE0": -1.27, "HISS": -1.06, "HSE06, relaxed": -1.33}, {"member": "cell 1, site 95", "note": "Its trapped form is shallow in r²SCAN.", "r²SCAN": -1.48, "HSE06": -1.53, "DD-PBE0": -1.47, "HISS": -1.23, "HSE06, relaxed": -1.54}, {"member": "cell 2, site 148", "r²SCAN": -1.52, "HSE06": -1.59, "DD-PBE0": -1.57, "HISS": -1.49, "HSE06, relaxed": -1.58}, {"member": "cell 2, site 65", "r²SCAN": -1.51, "HSE06": -1.49, "DD-PBE0": -1.4, "HISS": -1.14, "HSE06, relaxed": -1.48}, {"member": "cell 3, site 57", "r²SCAN": -1.32, "HSE06": -1.43, "DD-PBE0": -1.4, "HISS": -1.24, "HSE06, relaxed": -1.44}, {"member": "cell 3, site 62", "note": "Its trapped form is shallow in r²SCAN.", "r²SCAN": -0.69, "HSE06": -0.89, "DD-PBE0": -0.88, "HISS": -0.84, "HSE06, relaxed": -0.89}, {"member": "cell 4, site 135", "note": "Its trapped form is shallow in r²SCAN.", "r²SCAN": -0.02, "HSE06": -0.04, "DD-PBE0": 0.01, "HISS": 0.16, "HSE06, relaxed": -0.09}, {"member": "cell 4, site 136", "note": "Its trapped form is shallow in r²SCAN.", "r²SCAN": -1.29, "HSE06": -1.64, "DD-PBE0": -1.67, "HISS": -1.8, "HSE06, relaxed": -1.66}, {"member": "cell 5, site 130", "r²SCAN": -1.42, "HSE06": -1.33, "DD-PBE0": -1.26, "HISS": -1.02, "HSE06, relaxed": -1.33}, {"member": "cell 5, site 131", "r²SCAN": -0.63, "HSE06": -0.83, "DD-PBE0": -0.82, "HISS": -0.76, "HSE06, relaxed": -0.85}, {"member": "cell 6, site 125", "note": "Its trapped form is shallow in r²SCAN.", "r²SCAN": -0.85, "HSE06": -0.95, "DD-PBE0": -0.9, "HISS": -0.67, "HSE06, relaxed": -0.95}, {"member": "cell 6, site 150", "r²SCAN": -1.16, "HSE06": -1.16, "DD-PBE0": -1.11, "HISS": -0.93, "HSE06, relaxed": -1.14}], "agreement": {"margin": 0.05, "all methods": {"on_each_member's_sign": {"agree": 11, "disagree": 1}, "on_each_pair's_order": {"agree": 49, "disagree": 8, "too_close_to_tell": 9}}, "HSE06 against r²SCAN": {"on_each_member's_sign": {"agree": 11, "disagree": 0, "too_close_to_tell": 1}, "on_each_pair's_order": {"agree": 54, "disagree": 4, "too_close_to_tell": 8}, "mean_difference": -0.0842, "mean_absolute_difference_as_percent_of_the_mean_size": 9.3, "mean_absolute_difference_in_changes_between_members_as_percent_of_their_mean_size": 26.8}, "DD-PBE0 against r²SCAN": {"on_each_member's_sign": {"agree": 11, "disagree": 0, "too_close_to_tell": 1}, "on_each_pair's_order": {"agree": 52, "disagree": 5, "too_close_to_tell": 9}, "mean_difference": -0.0458, "mean_absolute_difference_as_percent_of_the_mean_size": 10.1, "mean_absolute_difference_in_changes_between_members_as_percent_of_their_mean_size": 33.6}, "HISS against r²SCAN": {"on_each_member's_sign": {"agree": 11, "disagree": 0, "too_close_to_tell": 1}, "on_each_pair's_order": {"agree": 50, "disagree": 8, "too_close_to_tell": 8}, "mean_difference": 0.0975, "mean_absolute_difference_as_percent_of_the_mean_size": 20.8, "mean_absolute_difference_in_changes_between_members_as_percent_of_their_mean_size": 56.6}, "HSE06, relaxed against r²SCAN": {"on_each_member's_sign": {"agree": 11, "disagree": 0, "too_close_to_tell": 1}, "on_each_pair's_order": {"agree": 52, "disagree": 5, "too_close_to_tell": 9}, "mean_difference": -0.0908, "mean_absolute_difference_as_percent_of_the_mean_size": 10.4, "mean_absolute_difference_in_changes_between_members_as_percent_of_their_mean_size": 28.3}}}, {"quantity": "the barrier of the lowest hop found at charge +1 (the proton moves to another O), in eV", "methods_and_checks": ["Plane-wave PAW DFT, in periodic amorphous cells of 52 to 72 metal atoms that a learned potential quenched and r²SCAN relaxed. r²SCAN found the structures, and the hybrids are single points there. DD-PBE0 has 1/ε∞ of exact exchange, and HISS is a double range-separated hybrid. \"HSE06, relaxed\" is no single point, but has each structure converged again in HSE06. At each charge DFT relaxed starting structures about the site, and for a full shell that stayed there a learned potential proposed more. The lowest form at the site was taken, which needn't be the lowest in the cell. Where hops were searched, it then settled, step by step, into any lower minimum that it reaches with its electrons kept, either over less than 0.2 eV or, if that minimum is no hop away, by a way no higher than its lowest hop. Values are for the settled form unless they say otherwise. H was searched throughout one sphere, of radius 3.5 Å about an O, so its forms lie at different places. At +1 it's a hydroxyl. At −1 it was searched as H⁻ on metal, and separately as a hydroxyl beside two electrons that metals trap within 4.2 Å of the H, and a level takes the lower of those in each method unless it says otherwise. That second search mostly began by drawing two metals together as the O between them made way, or by making room for a lone pair on any Sn, Sb or Ge. It had no learned potential, hops or settling, so how fast its form arises is unknown, and charge 0 wasn't started from it. A hop moves an O or H by over 1.5 Å to another site, or changes what an H is bonded to. It keeps any trapped electrons at every minimum and saddle on its way, and in r²SCAN has a barrier back of at least 0.15 eV. Its barrier is r²SCAN's highest saddle over the start, with no zero-point energy or correction for images. Where it has several, those within 0.1 eV of that one were tested too, and some lower ones, as where its prefactor is large. Its rate adds the waiting time over any of them that lengthens the wait by a quarter or more in some method. An untested one may still be the slowest. A rate is along that one way, and counts no time in any minimum but the start. A hop's end may fall further. A single hop may be undone, so these aren't the activation energies of diffusion. A hop is a site's lowest of its sort in r²SCAN, even where the defect would sooner ionise. A site has no value where none of that sort was converged, and may have none where its search suggests a lower one, so those that have one needn't be typical. Nor has it one in a method in which the hop is shallow, with a filled level at its start or a counted saddle over the conduction edge or within 0.3 eV of it. A random sample of defects was repeated, across some tens of amorphous oxides of In or Sn with various other cations. Against the RPA at the same structures, 227 barriers differed by 14% of their mean in r²SCAN, 8% in HSE06, 7% in DD-PBE0 and 18% in HISS (root mean squares). On average r²SCAN's were 7% lower, and HISS's 7% higher. The following tests are of the same methods in amorphous In–Ga–Zn oxides, and not in this film. Converged again in cells eight times as large, in r²SCAN at the lower cutoff, 61 barriers moved by 0.10 eV (root mean square; 12% of their mean), and most where the defect rearranges the film widely. Nine more had saddles whose filled level lay over r²SCAN's conduction edge or within 0.3 eV of it, and at least four of those ionised. Even with their electrons kept at the defect, the nine fell by 25% on average (17% in HSE06 at those structures), and two by over 75%. Nothing that this method gives for defects in this film has been checked against measurements. Against six measured amorphous oxides with Sn or Mg, HSE06's gaps were on average 31% too narrow, and HISS's and DD-PBE0's 12 and 15% off (root mean squares). What follows is of the same method in oxides of In, Ga and Zn alone. We found no measurement of single hops in a film, or of H⁻'s, so only H⁺'s long-range diffusion was tested. For H⁺ in crystalline In₂O₃, HSE06's diffusivity at 450 °C was 6 times the measured one, within our bar of 30 times, but its activation energy was 44% (0.21 eV) too high, which misses our bar of 25%. In amorphous InGaZnO₄, HSE06's diffusivity (a geometric mean of eight cells) was off from four measured ones by a factor of 12 (from the logarithms' root mean square), within the bar of 30, being about 12 times too low at 100 °C and 19 times too high at 400. Its activation energy was 54% (0.44 eV) over the slope through those four, which misses the bar of 25%, and the other methods' were 46 to 68% over. The search was widened after the first comparison, in which HSE06 had a factor of 14 and 61%. The four are from one study, by way of a later paper's figure, of films rich in H whose ratio we took to be 1:1:1, and don't lie on one line: deuterium's slope up to 200 °C is 0.89 eV, and H's from 300 °C is 1.29. In crystalline ZnO, where we set no bar as measured slopes disagree, HSE06's diffusivity at 300 °C was about 85 times two measured ones, which traps may lower. Models of films' anneals and transistors' drift that were built on like calculations have missed their tests against measurements."], "members": [{"member": "cell 1, site 69", "note": "Its own metals are GaSn2.", "r²SCAN": 0.62, "HSE06": 0.63, "DD-PBE0": 0.65, "HISS": 0.73, "HSE06, relaxed": 0.63}, {"member": "cell 1, site 95", "note": "Its own metals are Sn3.", "r²SCAN": 0.92, "HSE06": 0.99, "DD-PBE0": 1.03, "HISS": 1.14, "HSE06, relaxed": 1.0}, {"member": "cell 2, site 65", "note": "Its own metals are GaSn.", "r²SCAN": 0.73, "HSE06": 0.8, "DD-PBE0": 0.82, "HISS": 0.88, "HSE06, relaxed": 0.81}, {"member": "cell 3, site 57", "note": "Its own metals are GaSn.", "r²SCAN": 0.7, "HSE06": 0.8, "DD-PBE0": 0.85, "HISS": 1.01, "HSE06, relaxed": 0.81}, {"member": "cell 3, site 62", "note": "Its own metals are Sn2.", "r²SCAN": 0.61, "HSE06": 0.62, "DD-PBE0": 0.63, "HISS": 0.67}, {"member": "cell 4, site 135", "note": "Its own metals are Ga2Sn.", "r²SCAN": 0.34, "HSE06": 0.35, "DD-PBE0": 0.36, "HISS": 0.4, "HSE06, relaxed": 0.35}, {"member": "cell 4, site 136", "note": "Its own metals are GaSn.", "r²SCAN": 0.62, "HSE06": 0.68, "DD-PBE0": 0.7, "HISS": 0.81, "HSE06, relaxed": 0.69}, {"member": "cell 5, site 130", "note": "Its own metals are GaSn.", "r²SCAN": 0.31, "HSE06": 0.26, "DD-PBE0": 0.28, "HISS": 0.3, "HSE06, relaxed": 0.26}, {"member": "cell 5, site 131", "note": "Its own metals are Ga2.", "r²SCAN": 0.5, "HSE06": 0.48, "DD-PBE0": 0.48, "HISS": 0.5, "HSE06, relaxed": 0.48}, {"member": "cell 6, site 125", "note": "Its own metals are Ga2Sn.", "r²SCAN": 0.54, "HSE06": 0.53, "DD-PBE0": 0.52, "HISS": 0.49, "HSE06, relaxed": 0.53}, {"member": "cell 6, site 150", "note": "Its own metals are GaSn2.", "r²SCAN": 0.71, "HSE06": 0.74, "DD-PBE0": 0.76, "HISS": 0.8, "HSE06, relaxed": 0.74}], "agreement": {"margin": 0.05, "all methods": {"on_each_member's_sign": {"agree": 11, "disagree": 0}, "on_each_pair's_order": {"agree": 46, "disagree": 0, "too_close_to_tell": 9}}, "HSE06 against r²SCAN": {"on_each_member's_sign": {"agree": 11, "disagree": 0}, "on_each_pair's_order": {"agree": 47, "disagree": 0, "too_close_to_tell": 8}, "mean_difference": 0.0255, "mean_absolute_difference_as_percent_of_the_mean_size": 6.7, "mean_absolute_difference_in_changes_between_members_as_percent_of_their_mean_size": 26.4}, "DD-PBE0 against r²SCAN": {"on_each_member's_sign": {"agree": 11, "disagree": 0}, "on_each_pair's_order": {"agree": 47, "disagree": 0, "too_close_to_tell": 8}, "mean_difference": 0.0436, "mean_absolute_difference_as_percent_of_the_mean_size": 9.4, "mean_absolute_difference_in_changes_between_members_as_percent_of_their_mean_size": 34.1}, "HISS against r²SCAN": {"on_each_member's_sign": {"agree": 11, "disagree": 0}, "on_each_pair's_order": {"agree": 46, "disagree": 0, "too_close_to_tell": 9}, "mean_difference": 0.103, "mean_absolute_difference_as_percent_of_the_mean_size": 18.9, "mean_absolute_difference_in_changes_between_members_as_percent_of_their_mean_size": 63.2}, "HSE06, relaxed against r²SCAN": {"on_each_member's_sign": {"agree": 10, "disagree": 0}, "on_each_pair's_order": {"agree": 38, "disagree": 0, "too_close_to_tell": 7}, "mean_difference": 0.031, "mean_absolute_difference_as_percent_of_the_mean_size": 7.8, "mean_absolute_difference_in_changes_between_members_as_percent_of_their_mean_size": 28.6}}}, {"quantity": "the barrier of the lowest hop found at charge −1 (from H on metal to a hydroxyl), in eV", "methods_and_checks": ["Plane-wave PAW DFT, in periodic amorphous cells of 52 to 72 metal atoms that a learned potential quenched and r²SCAN relaxed. r²SCAN found the structures, and the hybrids are single points there. DD-PBE0 has 1/ε∞ of exact exchange, and HISS is a double range-separated hybrid. \"HSE06, relaxed\" is no single point, but has each structure converged again in HSE06. At each charge DFT relaxed starting structures about the site, and for a full shell that stayed there a learned potential proposed more. The lowest form at the site was taken, which needn't be the lowest in the cell. Where hops were searched, it then settled, step by step, into any lower minimum that it reaches with its electrons kept, either over less than 0.2 eV or, if that minimum is no hop away, by a way no higher than its lowest hop. Values are for the settled form unless they say otherwise. H was searched throughout one sphere, of radius 3.5 Å about an O, so its forms lie at different places. At +1 it's a hydroxyl. At −1 it was searched as H⁻ on metal, and separately as a hydroxyl beside two electrons that metals trap within 4.2 Å of the H, and a level takes the lower of those in each method unless it says otherwise. That second search mostly began by drawing two metals together as the O between them made way, or by making room for a lone pair on any Sn, Sb or Ge. It had no learned potential, hops or settling, so how fast its form arises is unknown, and charge 0 wasn't started from it. A hop moves an O or H by over 1.5 Å to another site, or changes what an H is bonded to. It keeps any trapped electrons at every minimum and saddle on its way, and in r²SCAN has a barrier back of at least 0.15 eV. Its barrier is r²SCAN's highest saddle over the start, with no zero-point energy or correction for images. Where it has several, those within 0.1 eV of that one were tested too, and some lower ones, as where its prefactor is large. Its rate adds the waiting time over any of them that lengthens the wait by a quarter or more in some method. An untested one may still be the slowest. A rate is along that one way, and counts no time in any minimum but the start. A hop's end may fall further. A single hop may be undone, so these aren't the activation energies of diffusion. A hop is a site's lowest of its sort in r²SCAN, even where the defect would sooner ionise. A site has no value where none of that sort was converged, and may have none where its search suggests a lower one, so those that have one needn't be typical. Nor has it one in a method in which the hop is shallow, with a filled level at its start or a counted saddle over the conduction edge or within 0.3 eV of it. A random sample of defects was repeated, across some tens of amorphous oxides of In or Sn with various other cations. Against the RPA at the same structures, 227 barriers differed by 14% of their mean in r²SCAN, 8% in HSE06, 7% in DD-PBE0 and 18% in HISS (root mean squares). On average r²SCAN's were 7% lower, and HISS's 7% higher. The following tests are of the same methods in amorphous In–Ga–Zn oxides, and not in this film. Converged again in cells eight times as large, in r²SCAN at the lower cutoff, 61 barriers moved by 0.10 eV (root mean square; 12% of their mean), and most where the defect rearranges the film widely. Nine more had saddles whose filled level lay over r²SCAN's conduction edge or within 0.3 eV of it, and at least four of those ionised. Even with their electrons kept at the defect, the nine fell by 25% on average (17% in HSE06 at those structures), and two by over 75%. Nothing that this method gives for defects in this film has been checked against measurements. Against six measured amorphous oxides with Sn or Mg, HSE06's gaps were on average 31% too narrow, and HISS's and DD-PBE0's 12 and 15% off (root mean squares). What follows is of the same method in oxides of In, Ga and Zn alone. We found no measurement of single hops in a film, or of H⁻'s, so only H⁺'s long-range diffusion was tested. For H⁺ in crystalline In₂O₃, HSE06's diffusivity at 450 °C was 6 times the measured one, within our bar of 30 times, but its activation energy was 44% (0.21 eV) too high, which misses our bar of 25%. In amorphous InGaZnO₄, HSE06's diffusivity (a geometric mean of eight cells) was off from four measured ones by a factor of 12 (from the logarithms' root mean square), within the bar of 30, being about 12 times too low at 100 °C and 19 times too high at 400. Its activation energy was 54% (0.44 eV) over the slope through those four, which misses the bar of 25%, and the other methods' were 46 to 68% over. The search was widened after the first comparison, in which HSE06 had a factor of 14 and 61%. The four are from one study, by way of a later paper's figure, of films rich in H whose ratio we took to be 1:1:1, and don't lie on one line: deuterium's slope up to 200 °C is 0.89 eV, and H's from 300 °C is 1.29. In crystalline ZnO, where we set no bar as measured slopes disagree, HSE06's diffusivity at 300 °C was about 85 times two measured ones, which traps may lower. Models of films' anneals and transistors' drift that were built on like calculations have missed their tests against measurements."], "members": [{"member": "cell 1, site 69", "note": "Its own metals are Sn.", "r²SCAN": 0.22, "HSE06": 0.58, "DD-PBE0": 0.68, "HISS": 1.05, "HSE06, relaxed": 0.58}, {"member": "cell 1, site 95", "note": "Its own metals are Sn.", "r²SCAN": 0.32, "HSE06": 0.4, "DD-PBE0": 0.43, "HISS": 0.58, "HSE06, relaxed": 0.35}, {"member": "cell 2, site 148", "note": "Its own metals are Sn2.", "r²SCAN": 0.97, "HSE06": 1.0, "DD-PBE0": 1.04, "HISS": 1.21, "HSE06, relaxed": 1.0}, {"member": "cell 3, site 57", "note": "Its own metals are GaSn.", "r²SCAN": 0.65, "HSE06": 0.7, "DD-PBE0": 0.74, "HISS": 0.93, "HSE06, relaxed": 0.7}, {"member": "cell 3, site 62", "note": "Its own metals are Sn. In r²SCAN it would probably ionise first.", "HSE06": 1.05, "DD-PBE0": 1.07, "HISS": 1.14, "HSE06, relaxed": 1.05}, {"member": "cell 4, site 135", "note": "Its own metals are Sn.", "r²SCAN": 0.42, "HSE06": 0.43, "DD-PBE0": 0.45, "HISS": 0.52, "HSE06, relaxed": 0.42}], "agreement": {"margin": 0.05, "all methods": {"on_each_member's_sign": {"agree": 6, "disagree": 0}, "on_each_pair's_order": {"agree": 10, "disagree": 4, "too_close_to_tell": 1}}, "DD-PBE0 against HSE06": {"on_each_member's_sign": {"agree": 6, "disagree": 0}, "on_each_pair's_order": {"agree": 13, "disagree": 0, "too_close_to_tell": 2}, "mean_difference": 0.0417, "mean_absolute_difference_as_percent_of_the_mean_size": 6.0, "mean_absolute_difference_in_changes_between_members_as_percent_of_their_mean_size": 9.3}, "HISS against HSE06": {"on_each_member's_sign": {"agree": 6, "disagree": 0}, "on_each_pair's_order": {"agree": 12, "disagree": 1, "too_close_to_tell": 2}, "mean_difference": 0.212, "mean_absolute_difference_as_percent_of_the_mean_size": 30.5, "mean_absolute_difference_in_changes_between_members_as_percent_of_their_mean_size": 46.3}, "HSE06, relaxed against HSE06": {"on_each_member's_sign": {"agree": 6, "disagree": 0}, "on_each_pair's_order": {"agree": 13, "disagree": 0, "too_close_to_tell": 2}, "mean_difference": -0.01, "mean_absolute_difference_as_percent_of_the_mean_size": 1.4, "mean_absolute_difference_in_changes_between_members_as_percent_of_their_mean_size": 5.5}, "r²SCAN against HSE06": {"on_each_member's_sign": {"agree": 5, "disagree": 0}, "on_each_pair's_order": {"agree": 7, "disagree": 2, "too_close_to_tell": 1}, "mean_difference": -0.106, "mean_absolute_difference_as_percent_of_the_mean_size": 17.0, "mean_absolute_difference_in_changes_between_members_as_percent_of_their_mean_size": 51.0}}}, {"quantity": "the barrier of the lowest hop found at charge −1 (H moves among the metals), in eV", "methods_and_checks": ["Plane-wave PAW DFT, in periodic amorphous cells of 52 to 72 metal atoms that a learned potential quenched and r²SCAN relaxed. r²SCAN found the structures, and the hybrids are single points there. DD-PBE0 has 1/ε∞ of exact exchange, and HISS is a double range-separated hybrid. \"HSE06, relaxed\" is no single point, but has each structure converged again in HSE06. At each charge DFT relaxed starting structures about the site, and for a full shell that stayed there a learned potential proposed more. The lowest form at the site was taken, which needn't be the lowest in the cell. Where hops were searched, it then settled, step by step, into any lower minimum that it reaches with its electrons kept, either over less than 0.2 eV or, if that minimum is no hop away, by a way no higher than its lowest hop. Values are for the settled form unless they say otherwise. H was searched throughout one sphere, of radius 3.5 Å about an O, so its forms lie at different places. At +1 it's a hydroxyl. At −1 it was searched as H⁻ on metal, and separately as a hydroxyl beside two electrons that metals trap within 4.2 Å of the H, and a level takes the lower of those in each method unless it says otherwise. That second search mostly began by drawing two metals together as the O between them made way, or by making room for a lone pair on any Sn, Sb or Ge. It had no learned potential, hops or settling, so how fast its form arises is unknown, and charge 0 wasn't started from it. A hop moves an O or H by over 1.5 Å to another site, or changes what an H is bonded to. It keeps any trapped electrons at every minimum and saddle on its way, and in r²SCAN has a barrier back of at least 0.15 eV. Its barrier is r²SCAN's highest saddle over the start, with no zero-point energy or correction for images. Where it has several, those within 0.1 eV of that one were tested too, and some lower ones, as where its prefactor is large. Its rate adds the waiting time over any of them that lengthens the wait by a quarter or more in some method. An untested one may still be the slowest. A rate is along that one way, and counts no time in any minimum but the start. A hop's end may fall further. A single hop may be undone, so these aren't the activation energies of diffusion. A hop is a site's lowest of its sort in r²SCAN, even where the defect would sooner ionise. A site has no value where none of that sort was converged, and may have none where its search suggests a lower one, so those that have one needn't be typical. Nor has it one in a method in which the hop is shallow, with a filled level at its start or a counted saddle over the conduction edge or within 0.3 eV of it. A random sample of defects was repeated, across some tens of amorphous oxides of In or Sn with various other cations. Against the RPA at the same structures, 227 barriers differed by 14% of their mean in r²SCAN, 8% in HSE06, 7% in DD-PBE0 and 18% in HISS (root mean squares). On average r²SCAN's were 7% lower, and HISS's 7% higher. The following tests are of the same methods in amorphous In–Ga–Zn oxides, and not in this film. Converged again in cells eight times as large, in r²SCAN at the lower cutoff, 61 barriers moved by 0.10 eV (root mean square; 12% of their mean), and most where the defect rearranges the film widely. Nine more had saddles whose filled level lay over r²SCAN's conduction edge or within 0.3 eV of it, and at least four of those ionised. Even with their electrons kept at the defect, the nine fell by 25% on average (17% in HSE06 at those structures), and two by over 75%. Nothing that this method gives for defects in this film has been checked against measurements. Against six measured amorphous oxides with Sn or Mg, HSE06's gaps were on average 31% too narrow, and HISS's and DD-PBE0's 12 and 15% off (root mean squares). What follows is of the same method in oxides of In, Ga and Zn alone. We found no measurement of single hops in a film, or of H⁻'s, so only H⁺'s long-range diffusion was tested. For H⁺ in crystalline In₂O₃, HSE06's diffusivity at 450 °C was 6 times the measured one, within our bar of 30 times, but its activation energy was 44% (0.21 eV) too high, which misses our bar of 25%. In amorphous InGaZnO₄, HSE06's diffusivity (a geometric mean of eight cells) was off from four measured ones by a factor of 12 (from the logarithms' root mean square), within the bar of 30, being about 12 times too low at 100 °C and 19 times too high at 400. Its activation energy was 54% (0.44 eV) over the slope through those four, which misses the bar of 25%, and the other methods' were 46 to 68% over. The search was widened after the first comparison, in which HSE06 had a factor of 14 and 61%. The four are from one study, by way of a later paper's figure, of films rich in H whose ratio we took to be 1:1:1, and don't lie on one line: deuterium's slope up to 200 °C is 0.89 eV, and H's from 300 °C is 1.29. In crystalline ZnO, where we set no bar as measured slopes disagree, HSE06's diffusivity at 300 °C was about 85 times two measured ones, which traps may lower. Models of films' anneals and transistors' drift that were built on like calculations have missed their tests against measurements."], "members": [{"member": "cell 1, site 69", "note": "Its own metals are Sn.", "r²SCAN": 1.31, "HSE06": 1.45, "DD-PBE0": 1.49, "HISS": 1.72, "HSE06, relaxed": 1.46}, {"member": "cell 1, site 95", "note": "Its own metals are Sn. Its H ends on the same metals.", "r²SCAN": 0.23, "HSE06": 0.25, "DD-PBE0": 0.26, "HISS": 0.33, "HSE06, relaxed": 0.25}, {"member": "cell 2, site 148", "note": "Its own metals are Sn2.", "r²SCAN": 1.42, "HSE06": 1.47, "DD-PBE0": 1.49, "HISS": 1.62, "HSE06, relaxed": 1.46}, {"member": "cell 2, site 65", "note": "Its own metals are Ga.", "r²SCAN": 0.84, "HSE06": 0.84, "DD-PBE0": 0.86, "HISS": 0.95, "HSE06, relaxed": 0.85}, {"member": "cell 3, site 57", "note": "Its own metals are GaSn.", "r²SCAN": 0.88, "HSE06": 0.93, "DD-PBE0": 0.98, "HISS": 1.21, "HSE06, relaxed": 0.93}, {"member": "cell 4, site 135", "note": "Its own metals are Sn.", "r²SCAN": 1.98, "HSE06": 2.04, "DD-PBE0": 2.06, "HISS": 2.18, "HSE06, relaxed": 2.03}, {"member": "cell 4, site 136", "note": "Its own metals are Ga2.", "r²SCAN": 0.63, "HSE06": 0.54, "DD-PBE0": 0.53, "HISS": 0.49, "HSE06, relaxed": 0.54}, {"member": "cell 5, site 130", "note": "Its own metals are Sn. In r²SCAN it would probably ionise first.", "r²SCAN": 1.64, "HSE06": 1.8, "DD-PBE0": 1.84, "HISS": 2.03, "HSE06, relaxed": 1.8}], "agreement": {"margin": 0.05, "all methods": {"on_each_member's_sign": {"agree": 8, "disagree": 0}, "on_each_pair's_order": {"agree": 26, "disagree": 1, "too_close_to_tell": 1}}, "HSE06 against r²SCAN": {"on_each_member's_sign": {"agree": 8, "disagree": 0}, "on_each_pair's_order": {"agree": 26, "disagree": 0, "too_close_to_tell": 2}, "mean_difference": 0.0488, "mean_absolute_difference_as_percent_of_the_mean_size": 6.4, "mean_absolute_difference_in_changes_between_members_as_percent_of_their_mean_size": 13.2}, "DD-PBE0 against r²SCAN": {"on_each_member's_sign": {"agree": 8, "disagree": 0}, "on_each_pair's_order": {"agree": 26, "disagree": 0, "too_close_to_tell": 2}, "mean_difference": 0.0725, "mean_absolute_difference_as_percent_of_the_mean_size": 8.7, "mean_absolute_difference_in_changes_between_members_as_percent_of_their_mean_size": 16.0}, "HISS against r²SCAN": {"on_each_member's_sign": {"agree": 8, "disagree": 0}, "on_each_pair's_order": {"agree": 26, "disagree": 1, "too_close_to_tell": 1}, "mean_difference": 0.2, "mean_absolute_difference_as_percent_of_the_mean_size": 21.1, "mean_absolute_difference_in_changes_between_members_as_percent_of_their_mean_size": 30.6}, "HSE06, relaxed against r²SCAN": {"on_each_member's_sign": {"agree": 8, "disagree": 0}, "on_each_pair's_order": {"agree": 26, "disagree": 0, "too_close_to_tell": 2}, "mean_difference": 0.0488, "mean_absolute_difference_as_percent_of_the_mean_size": 6.4, "mean_absolute_difference_in_changes_between_members_as_percent_of_their_mean_size": 13.1}}}]}